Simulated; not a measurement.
{"formula": "LaMgIn", "space_group": "Imma", "property": "plasma frequency and Fermi velocity", "method": {"name": "r²SCAN", "program": "The DFT code and BoltzTraP2 26.3.1", "known_error": "In our tests on 28 metals, its plasma frequencies missed the measured ones by 13% in the median and were mostly too high, most of all in the magnets Fe and FeSn, at 1.7 and 2.6 times the measured."}, "notes": ["BoltzTraP2 interpolated the bands from 216 irreducible k-points. The sums over the Fermi surface are at 300 K, without spin–orbit coupling. The plasma frequency is Drude's, unscreened. All electrons are taken to have one mean free path λ, which isn't calculated. Correlations that make electrons heavier are left out."], "values": {"plasma_frequency_eV": 3.41, "rms_fermi_velocity_1e5_m_per_s": 4.89, "resistivity_times_mean_free_path_1e-16_ohm_m2": 22.3, "lowest_plasma_frequency_eV": 2.67, "highest_plasma_frequency_eV": 3.75, "resistivity_times_mean_free_path_along_best_axis_1e-16_ohm_m2": 19.2, "resistivity_times_mean_free_path_along_worst_axis_1e-16_ohm_m2": 31.7}, "structure": {"cell": {"a": 5.962, "b": 6.364, "c": 8.558}, "sites": [["La", "4e", 0, 0.25, 0.6363], ["Mg", "4c", 0.25, 0.25, 0.25], ["In", "4a", 0, 0, 0]], "relaxed_in": "r²SCAN", "starting_structure": "a calculated one from the Open Quantum Materials Database"}, "ground_state": {"method": "r²SCAN", "program": "dft", "energy_above_hull_meV_per_atom": 51, "magnetic_order": "none"}, "notes_on_the_results": {"notes": ["The plasma frequency is 3.75 eV along b, 3.70 along c and 2.67 along a, with a root mean square of 3.41. On their own k-mesh, these sums have 0.50 states per eV and atom at the Fermi level.", "The resistivity times λ is 19.2 × 10⁻¹⁶ Ω m² along b, 19.6 along c and 31.7 along a, with a harmonic mean of 22.3.", "The remaining notes are on the crystal's structure and ground state.", "The crystal lies 51 meV per atom above another structure of this formula, one built by analogy with a form of PrMgIn, in space group P-62m."]}, "run_times": {"this_property": ["r²SCAN single point with band energies (6 atoms, 288 k-points, bands at 95 k-points): 22 s on 4 vCPUs (Intel Xeon).", "r²SCAN single point with band energies, 2 runs (6 atoms, 288 k-points): 7 s (bands at 320 k-points) and 8 s (bands at 216 k-points) on 16 vCPUs.", "BoltzTraP2, band interpolation and Boltzmann transport, 2 runs (6 atoms, 4 bands): 7 s (95 irreducible k-points) and 7 s (216 irreducible k-points) on 4 vCPUs (AMD EPYC).", "Together these used 6.4 vCPU-minutes."]}}